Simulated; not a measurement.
{"formula": "Sc2AgAu", "space_group": "P4/mmm", "property": "orbital make-up of the electronic states", "method": {"name": "r²SCAN, with Löwdin's projections of the states", "program": "our DFT code", "known_error": "In our tests on 61 crystals, our DFT code and VASP agreed within 0.05 eV on a centre and 1 point on a share nine times in ten, but another choice of orbitals often changes a share by 10 to 60% of itself, and typically moves a centre by 0.1 eV, or by 0.3 for an early metal's d and 0.7 for a metal's p."}, "notes": ["Our DFT code projects the states on free atoms' orbitals, made orthogonal by Löwdin's method, and our own script averages over energy, so counts and shares are approximate.", "A shell's centre is the mean energy of the middle 80% of its filled states, over all its element's atoms, and its marks are the means around their 10% and 90% points. Its count includes its share of the bonds, so a formally empty shell has one too.", "Energies are from the Fermi level, and states are counted down to −12 eV, or −17 for Sc 3d. A shell may have gaps between its marks, so its centre is a mean and needn't be a level. Weight in a distant band can pull a mark far out, and the centre too.", "Densities of states are of both spins, and are converged to about 5%, except beside narrow peaks and in dips. Those at the Fermi level are averaged over about 0.1 eV, so beside a steep edge they take in its tail.", "The rest of the states lies in shells that aren't named, such as most elements' outer s, or in no orbital, as between the atoms. Most metals' empty p shells aren't projected on, so their neighbours' counts and shares take in part of that weight.", "The d shell of Sc is wide enough to take in part of the neighbours' states, so its weight in the filled states and at the Fermi level can be too high.", "These states are calculated without spin–orbit coupling, which would split Au 5d."], "values": {"filled_shells": {"Sc 3d": {"electrons_per_atom": 1.9, "centre_eV": -2.09, "lower_mark_eV": -5.6, "upper_mark_eV": -0.2}, "Ag 4d": {"electrons_per_atom": 9.7, "centre_eV": -5.4, "lower_mark_eV": -5.9, "upper_mark_eV": -4.6}, "Au 5d": {"electrons_per_atom": 9.6, "centre_eV": -5.17, "lower_mark_eV": -5.9, "upper_mark_eV": -4.2}}, "states_at_the_fermi_level_per_eV_per_atom": 0.66, "mean_states_per_eV_per_atom_in_ranges_from_the_fermi_level": {"−1.5 to 0 eV": 0.58, "−0.3 to 0 eV": 0.65, "0 to 0.3 eV": 0.73, "0 to 1.5 eV": 1.14}, "shares_at_the_fermi_level_percent": {"Sc 3d": 66, "Ag 4d": 3, "Au 5d": 3, "the rest": 28}, "states_at_the_fermi_level_per_eV_per_atom_of_its_element": {"Sc 3d": 0.87, "Ag 4d": 0.08, "Au 5d": 0.078}}, "structure": {"cell": {"a": 4.793, "c": 3.408}, "sites": [["Sc", "2e", 0, 0.5, 0.5], ["Ag", "1a", 0, 0, 0], ["Au", "1c", 0.5, 0.5, 0]], "relaxed_in": "r²SCAN", "starting_structure": "a calculated one from the Open Quantum Materials Database"}, "ground_state": {"method": "r²SCAN", "program": "our DFT code", "energy_above_hull_meV_per_atom": 18, "magnetic_order": "none"}, "notes_on_the_results": {"notes": ["Within 1.5 eV of the Fermi level the density of states, per eV and atom and averaged over about 0.1 eV, is highest (1.94) at +0.70 eV. It stays above half of that from +0.43 to +0.83 eV. Within 1.5 eV of the Fermi level it is lowest (0.24) at the lower end of that range."]}, "run_times": {"this_property": ["Our DFT code, r²SCAN single point with density of states (4 atoms, 640 k-points, 3,724-point k-mesh for the density of states): 25 s on 4 vCPUs (AMD EPYC)."]}}